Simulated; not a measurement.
{"reaction": "PH3 → PH2 + H", "what": "Loss of H from phosphine as a radical, in the gas", "about": "Each species is calculated as one uncharged molecule in vacuum, in its lowest form found, whatever its form in a real solid, liquid or vapour. Molecules are chosen to fill series, and some have never been made.", "series": ["Loss of H from MH3 as a radical, in the gas", "Loss of X from PH2X as a radical, in the gas", "Loss of X from PX3 as a radical, in the gas", "Loss of H from PHZ2 as a radical, in the gas", "Loss of H from PHₙ as a radical, in the gas"], "method": {"program": "The DFT code, in Gaussian basis sets, with all electrons and scalar relativity (X2C).", "structures": "Shapes, conformers and spins were searched with the learned potential OrbMol-v2. The lowest few of each spin were then relaxed in PBE0-D3(BJ), which also gave the harmonic vibrations. That used x2c-TZVPPall on C and H, and the energies' basis on other atoms.", "energies": "Single points on those structures, each with a search for lower electronic states, in x2c-TZVPPall (quadruple zeta from K on) with added diffuse functions, and with no counterpoise correction. Open shells are unrestricted, and so is a singlet where that lowers it. Each species has the spin that is lowest in ωB97M-V, which is the main method. ωB97M(2) is a double hybrid.", "CCSD(T)": "On restricted Hartree–Fock orbitals, in x2c-TZVPPall, plus MP2's change on going to x2c-QZVPPall with added diffuse functions. Hf to Hg instead have cc-pwCVTZ-PP and cc-pwCVQZ-PP, with core potentials. The valence is correlated, with any shells just under it, and the rest is frozen. It isn't extrapolated to a complete basis.", "thermal_terms": "An ideal gas at 1 bar, of rigid rotors with PBE0-D3(BJ)'s unscaled harmonic vibrations. The entropy of modes under about 100 cm⁻¹ is damped by Grimme's formula. Only one conformer counts, so entropies and free energies of floppy molecules are rough. All the methods share these terms, and the spin–orbit shift.", "charges_and_bond_orders": "Intrinsic charges and spin populations come from the DFT code's own form of intrinsic atomic orbitals, and bond orders are Wiberg–Mayer indices in similar orbitals.", "spin_orbit_coupling": "Only degenerate radicals' first-order lowering is counted, from their PBE0 orbitals, or for a free atom from the DFT code's built-in PBE atom."}, "check_against_measurements": "On 36 measured main-group bond enthalpies (nearly all to H, halogens or alkyls, and none of them to Ga or In), ωB97M-V is off by a mean of 10 kJ/mol (3.1%), and passes the marks that were set beforehand. Its changes between like molecules are 18% off, and 40 of the 40 clear ones have the right sign. The other methods' mean errors are PBE0-D3(BJ) 4.7% on 39, r²SCAN-D4 5.4% on 39, ωB97M(2) 3.3%, CCSD(T) 3.3% on 38. Cases that the two ωB97M functionals were probably fitted to don't count for those.", "check_of_the_search": "Of 139 random reactions that were searched again, with 2.5 times the effort and other random starts, 0 of 263 species and 2 of 32 saddles came out over 4 kJ/mol lower. The largest fall in a barrier was 41 kJ/mol (13%). The reaction enthalpies moved by a mean of 0.1 kJ/mol (0.04%). That leaves out 1 whose repeat hadn't ended.", "products_less_reactants": {"enthalpy_at_298_K_kJ_per_mol": {"ωB97M-V": 346.8, "PBE0-D3(BJ)": 332.5, "r²SCAN-D4": 332.3, "ωB97M(2)": 346.1, "CCSD(T)": 342.1}, "agreement": "The 5 values agree on its sign. They span 14 kJ/mol, or 4% of ωB97M-V's.", "its_parts_kJ_per_mol": {"ωB97M-V electronic energy": 368.3, "spin–orbit shift": 0.0, "PBE0-D3(BJ) zero-point energy": -27.5, "heating to 298 K": 6.0}, "PBE0-D3(BJ)_entropy_at_298_K_J_per_mol_K": 117, "ωB97M-V_Gibbs_energy_at_1_bar_kJ_per_mol": {"298 K": 312, "500 K": 287, "700 K": 262}, "D3(BJ)_dispersion's_part_of_PBE0's_value_kJ_per_mol": 1.0}, "the_broken_bond_in_PBE0-D3(BJ)": {"ligand": "H", "distances_Å": {"P–H": 1.419}, "bond_order": 1.0, "relaxed_force_constant_N_per_m": 334, "ligand's_intrinsic_charge_e": 0.01, "ligand's_Bader_charge_e": -0.5, "electronic_energy_to_part_the_unrelaxed_fragments_kJ_per_mol": 353, "their_relaxation_afterwards_kJ_per_mol": {"the rest": 0, "the ligand": 0}}, "ceilings_on_the_rate": {"method": "A rough ceiling, as no path was searched: the equilibrium constant, times the rate at which the two products would rejoin if every collision of hard spheres 5 Å across did so, and at most kT/h. A barrier to rejoining, a change of spin or the need to line up makes the real rate lower, perhaps by powers of ten. It's the forward rate alone, in the high-pressure limit, so a small molecule at a reactor's pressure can be far slower, and a surface far faster. The rates aren't checked against measurements, and an error of 10 kJ/mol changes one 8-fold at 300 °C. The methods share their entropies, whose error can be tenfold too, and isn't in the spread.", "200 °C": {"log10_of_the_rate_per_s": {"ωB97M-V": -21.5, "PBE0-D3(BJ)": -19.9, "r²SCAN-D4": -19.9, "ωB97M(2)": -21.4, "CCSD(T)": -21.0}, "spread_across_methods_in_powers_of_ten": 1.6, "in_ωB97M-V": {"set_by": "the products' parting", "ΔH_kJ_per_mol": 350, "log10_of_the_prefactor_of_exp(−ΔH/RT)_per_s": 17.1}}, "300 °C": {"log10_of_the_rate_per_s": {"ωB97M-V": -14.8, "PBE0-D3(BJ)": -13.5, "r²SCAN-D4": -13.5, "ωB97M(2)": -14.7, "CCSD(T)": -14.4}, "spread_across_methods_in_powers_of_ten": 1.3, "in_ωB97M-V": {"set_by": "the products' parting", "ΔH_kJ_per_mol": 351, "log10_of_the_prefactor_of_exp(−ΔH/RT)_per_s": 17.2}}, "400 °C": {"log10_of_the_rate_per_s": {"ωB97M-V": -10.1, "PBE0-D3(BJ)": -9.0, "r²SCAN-D4": -9.0, "ωB97M(2)": -10.0, "CCSD(T)": -9.7}, "spread_across_methods_in_powers_of_ten": 1.1, "in_ωB97M-V": {"set_by": "the products' parting", "ΔH_kJ_per_mol": 352, "log10_of_the_prefactor_of_exp(−ΔH/RT)_per_s": 17.2}}}, "species": [{"species": "PH3", "name": "phosphine", "formula": "H3P", "spin": "singlet", "starts_relaxed": {"by the learned potential": 16, "by DFT, until clearly higher": 3}, "in_PBE0-D3(BJ)": {"bonds_to_the_centre": [{"ligand": "H", "count": 3, "distances_Å": {"P–H": 1.419}, "bond_order": 1.0, "relaxed_force_constant_N_per_m": 334, "ligand's_intrinsic_charge_e": 0.01}], "angles_degrees": {"H–P–H": [93]}, "centre's_charge_e": {"intrinsic": -0.03, "Bader": 1.5}, "dipole_moment_D": 0.63, "highest_filled_level_eV": -7.89, "orbital_gap_eV": 7.65, "zero_point_energy_kJ_per_mol": 62.8, "entropy_at_298_K_J_per_mol_K": 210, "strongest_harmonic_infrared_bands_[cm⁻¹,km/mol]": [[1002, 17], [1131, 22], [2407, 29], [2418, 100]], "atoms_Å": "P 0.000 0.000 0.000; H 1.240 -0.593 -0.353; H 0.581 1.280 0.195; H 0.134 -0.353 1.368"}}, {"species": "PH2", "name": "phosphorus dihydride", "formula": "H2P", "spin": "doublet", "⟨S²⟩_in_ωB97M-V": 0.753, "starts_relaxed": {"by the learned potential": 8, "by DFT, until clearly higher": 3}, "in_PBE0-D3(BJ)": {"bonds_to_the_centre": [{"ligand": "H", "count": 2, "distances_Å": {"P–H": 1.423}, "bond_order": 1.0, "relaxed_force_constant_N_per_m": 329, "ligand's_intrinsic_charge_e": 0.01}], "angles_degrees": {"H–P–H": [91]}, "centre's_charge_e": {"intrinsic": -0.02, "Bader": 1.03}, "centre's_intrinsic_spin_population": 1.05, "dipole_moment_D": 0.58, "highest_filled_level_eV": -7.24, "orbital_gap_eV": 4.13, "zero_point_energy_kJ_per_mol": 35.3, "entropy_at_298_K_J_per_mol_K": 213, "strongest_harmonic_infrared_bands_[cm⁻¹,km/mol]": [[1116, 17], [2388, 48], [2398, 57]], "atoms_Å": "P 0.000 0.000 0.000; H -0.328 -0.285 1.355; H 1.155 -0.830 0.067"}}, {"species": "H", "name": "hydrogen atom", "formula": "H", "smiles": "[H]", "spin": "doublet", "⟨S²⟩_in_ωB97M-V": 0.75}], "run_times": ["search over shapes, conformers and spins, with the learned potential OrbMol-v2, 2 runs (3 to 4 atoms): 6 to 12 s each on 4 vCPUs (AMD EPYC).", "PBE0-D3(BJ) relaxations and vibrations, in the DFT code, 3 runs (1 to 4 atoms): 4 to 12 s each on 4 vCPUs (AMD EPYC, Intel Xeon).", "single points in four functionals, with PBE0's charges and bond orders, in the DFT code, 3 runs (1 to 4 atoms): 7 to 11 s each on 4 vCPUs (AMD EPYC, Intel Xeon).", "CCSD(T) in a triple-zeta basis, and MP2 in a quadruple-zeta one, in the DFT code, 3 runs (1 to 4 atoms): 2 to 4 s each on 4 vCPUs (AMD EPYC).", "PBE0-D3(BJ) single points of the two unrelaxed fragments, in the DFT code (3 atoms): 3 s on 4 vCPUs (AMD EPYC)."]}